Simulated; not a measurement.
{"formula": "LiNbO3", "space_group": "R3c", "property": "relaxed structure and formation energy", "method": {"name": "r²SCAN", "program": "dft", "known_error": "On oxides and halides in our tests, it missed measured formation enthalpies by 0.07 eV per atom and volumes by 1% on average. Its competing phases and elements may have used any of our builds. Put on one zero, their energies agreed within 0.13 meV per atom in nine of ten, but about one magnetic run in fifty ended in another state."}, "notes": ["The hull is built from a list of measured and predicted phases of these elements, in the same method. Most of those were relaxed by a learned potential and then loosely by DFT, which in a few left the potential's cell as it was.", "In our tests the cohesive energies of 22 transition metals missed by 0.4 eV per atom on average, and a compound carries its elements' errors in proportion.", "The formation energy is relative to bcc Li, bcc Nb and O₂ molecules.", "In a wide-gap oxide of Ti, V, Nb, Ta, Mo or W, the gap in r²SCAN is typically 0 to 15% below the measured edge of absorption, by our tests."], "structure": {"cell": {"a": 5.138, "c": 13.885}, "sites": [["Li", "6a", 0, 0, 0], ["Nb", "6a", 0, 0, 0.218], ["O", "18b", 0.0448, 0.3436, 0.281]], "relaxed_in": "r²SCAN", "before_relaxation": {"source": "a calculated one from the Materials Project", "space_group": "P1", "cell": {"a": 5.24, "b": 5.584, "c": 25.958, "alpha": 93.01, "beta": 90.01, "gamma": 117.92}, "sites": [["Li", "1a", 0, 0, 0], ["Li", "1a", 0.0003, 0.9992, 0.2493], ["Li", "1a", 0.0026, 0.0061, 0.7493], ["Li", "1a", 0.3333, 0.6652, 0.0826], ["Li", "1a", 0.3325, 0.6659, 0.3326], ["Li", "1a", 0.3332, 0.6656, 0.5825], ["Li", "1a", 0.4312, 0.8606, 0.8221], ["Li", "1a", 0.6663, 0.3323, 0.666], ["Li", "1a", 0.6659, 0.3326, 0.1658], ["Li", "1a", 0.6669, 0.3326, 0.416], ["Li", "1a", 0.766, 0.5317, 0.9038], ["Li", "1a", 0.9991, 0.9991, 0.4993], ["Nb", "1a", 0.0345, 0.0697, 0.3699], ["Nb", "1a", 0.0362, 0.0709, 0.1198], ["Nb", "1a", 0.0365, 0.0717, 0.6196], ["Nb", "1a", 0.0533, 0.0982, 0.8716], ["Nb", "1a", 0.3685, 0.7364, 0.4532], ["Nb", "1a", 0.3681, 0.7366, 0.2032], ["Nb", "1a", 0.3711, 0.7414, 0.7024], ["Nb", "1a", 0.3731, 0.7504, 0.9538], ["Nb", "1a", 0.7014, 0.4035, 0.5365], ["Nb", "1a", 0.7019, 0.403, 0.2866], ["Nb", "1a", 0.7019, 0.405, 0.036], ["Nb", "1a", 0.7064, 0.4211, 0.7866], ["O", "1a", 0.0177, 0.7869, 0.0736], ["O", "1a", 0.0182, 0.7871, 0.5736], ["O", "1a", 0.1023, 0.4537, 0.1569], ["O", "1a", 0.102, 0.4544, 0.6569], ["O", "1a", 0.1385, 0.6668, 0.2632], ["O", "1a", 0.1434, 0.6734, 0.7625], ["O", "1a", 0.1954, 0.0003, 0.1798], ["O", "1a", 0.1962, 0.0021, 0.6795], ["O", "1a", 0.2574, 0.9003, 0.8883], ["O", "1a", 0.2774, 0.9167, 0.3886], ["O", "1a", 0.3065, 0.2502, 0.3053], ["O", "1a", 0.3086, 0.2302, 0.8045], ["O", "1a", 0.351, 0.4509, 0.9079], ["O", "1a", 0.3518, 0.4535, 0.407], ["O", "1a", 0.4306, 0.1127, 0.9918], ["O", "1a", 0.4352, 0.1203, 0.4903], ["O", "1a", 0.4724, 0.3342, 0.0961], ["O", "1a", 0.4717, 0.3338, 0.5965], ["O", "1a", 0.5262, 0.6653, 0.0129], ["O", "1a", 0.5286, 0.6669, 0.5133], ["O", "1a", 0.6106, 0.5834, 0.2219], ["O", "1a", 0.6123, 0.5847, 0.7208], ["O", "1a", 0.6401, 0.9196, 0.6381], ["O", "1a", 0.6406, 0.9173, 0.1385], ["O", "1a", 0.6833, 0.1204, 0.7418], ["O", "1a", 0.685, 0.1199, 0.2404], ["O", "1a", 0.7686, 0.7869, 0.3237], ["O", "1a", 0.7743, 0.7886, 0.8244], ["O", "1a", 0.805, 0.0001, 0.43], ["O", "1a", 0.8058, 0.9774, 0.9294], ["O", "1a", 0.8426, 0.3187, 0.8463], ["O", "1a", 0.862, 0.3336, 0.3467], ["O", "1a", 0.9443, 0.2503, 0.555], ["O", "1a", 0.9439, 0.2514, 0.0548], ["O", "1a", 0.9731, 0.5835, 0.4719], ["O", "1a", 0.9747, 0.5879, 0.9717]]}}, "values": {"formation_energy_eV_per_atom": -2.797, "energy_above_hull_meV_per_atom": 0, "cohesive_energy_eV_per_atom": 6.1, "band_gap_eV": 4.0, "gap_is_direct": false, "least_direct_gap_eV": 4.07, "density_g_per_cm3": 4.64, "volume_Å3_per_atom": 10.58, "magnetic_order": "none", "dimensions_of_bonding": 3, "is_polar": true, "nearest_neighbours_Å": {"Nb–O": 1.88, "Li–O": 2.05}, "neighbours": {"Li": "6 O (3 at 2.05 and 3 at 2.24 Å) [LiO₆ octahedron, angles 75 to 108°]", "Nb": "6 O (3 at 1.88 and 3 at 2.14 Å) [NbO₆ octahedron, uneven bonds, angles 80 to 100°]", "O": "2 Nb at 1.88 and 2.14 Å and 2 Li at 2.05 and 2.24 Å"}, "shortest_distances_of_other_pairs_Å": {"Li–Nb": 3.03, "Li–Li": 3.76, "Nb–Nb": 3.76}, "lowest_mixture_of_other_formulas": [{"formula": "LiNb3O8", "space_group": "P2_1/c", "share_of_atoms": 0.6, "formation_energy_eV_per_atom": -2.864, "structure_is_from": "the Materials Project"}, {"formula": "Li3NbO4", "space_group": "I-43m", "share_of_atoms": 0.4, "formation_energy_eV_per_atom": -2.628, "structure_is_from": "the Materials Project"}], "energy_above_that_mixture_meV_per_atom": -27}, "measured": ["Measured at 300 K: a = 5.151 Å and c = 13.865 Å (Boysen and Altorfer, Acta Crystallographica B, 1994; COD 2101175). The relaxed volume is 0.4% smaller. In the measured cell, the relaxed fractional coordinates put every atom within 0.02 Å of its measured place.", "The measured enthalpy of formation is −2.782 eV per atom, at 298 K, by oxide melt solution calorimetry, taken here to be of the form with space group R3c (Sahu et al., Journal of Materials Chemistry C, 2015).", "The measured optical gap is 3.95 eV, taking the gap as indirect, at an unstated temperature, by optical absorption, on a near-stoichiometric single crystal, taken here to be of the form with space group R3c (Bhatt et al., Physica Status Solidi A, 2012).", "The measured linear thermal expansion is 2.88 × 10⁻⁶/K, along c, from 303 to 767 K, on a near-stoichiometric single crystal (Yao et al., Journal of Alloys and Compounds, 2008). Expansion usually quickens as a crystal warms, so a value that takes in higher temperatures tends to lie above the one at 300 K.", "The measured linear thermal expansion is 17.18 × 10⁻⁶/K, in the basal plane, from 303 to 767 K, on a near-stoichiometric single crystal (Yao et al., Journal of Alloys and Compounds, 2008). Expansion usually quickens as a crystal warms, so a value that takes in higher temperatures tends to lie above the one at 300 K.", "The measured static permittivity is 26.5, along c, at constant strain, at about 296 K, from the permittivity at constant stress, on a single crystal of nearly congruent composition (Kushibiki et al., Journal of Applied Physics, 2002).", "The measured static permittivity is 45, in the basal plane, at constant strain, at about 296 K, from the permittivity at constant stress, on a single crystal of nearly congruent composition (Kushibiki et al., Journal of Applied Physics, 2002).", "The measured electronic permittivity is 4.6, along c (quoted by Li et al., Scientific Reports, 2016).", "The measured refractive index is 2.13, for light of 1,550 nm polarised along c (quoted by Zhu et al., arXiv:2102.11956, 2021).", "The measured refractive index is 2.21, for light of 1,550 nm polarised in the basal plane (quoted by Zhu et al., arXiv:2102.11956, 2021).", "The measured spontaneous polarisation is 70 μC/cm², along c, at room temperature, on crystals (quoted by Diaz-Moreno et al., Materials, 2014).", "The measured quadrupole coupling of its Li atoms is 0.0552 MHz, for ⁷Li (quoted by Lynch, thesis, 2017).", "The measured quadrupole coupling of its Nb atoms is 22.02 MHz, for ⁹³Nb (quoted by Lynch, thesis, 2017).", "The measured activation energy for migration of its Li atoms is 1.18 eV, an activation energy of conduction, which may include making defects, from 430 to 890 °C, by impedance spectroscopy, on a near-stoichiometric single crystal (Tichy-Rács et al., arXiv:2403.06713, 2024).", "The measured elastic constants are C₁₁ = 199.2 GPa, C₁₂ = 54.9 GPa, C₁₃ = 68.2 GPa, C₃₃ = 234.6 GPa and C₄₄ = 59.7 GPa, at constant electric field, at about 296 K, from ultrasonic velocities, on a single crystal of nearly congruent composition (Kushibiki et al., Journal of Applied Physics, 2002).", "The measured elastic constant C₆₆ is 72.1 GPa, on a single crystal (quoted by Kawada et al., arXiv:2504.12752, 2025).", "A measured enthalpy of formation is usually for about 298 K, and from the elements in their standard states. It includes zero-point motion and the heat that the compound and its elements take up from 0 K, which a calculated formation energy leaves out.", "Measured: band gap 4.0 eV (trigonal).", "Measured: band gap 4.2 eV (trigonal, single crystal).", "Measured: density 4.65 g/cm³ (congruent composition).", "Measured: density 4.65 g/cm³ (single crystal, 298 K).", "Measured: density 4700 kg/m³ (single crystal, trigonal 3m).", "Measured: formation enthalpy -1338 kJ/mol.", "Measured: formation enthalpy -1365.2 kJ/mol, or -2.8299 eV/atom (hexagonal, 298 K).", "Measured: optical gap 3.68 eV (direct, stoichiometric composition).", "Measured: smallest direct gap 4.0 eV (single crystal, 298 K, direct transition).", "Measured: smallest direct gap 4.12 eV (optical absorption).", "Measured: volume 10.62 Å³/atom (diffraction).", "Measured: volume 10.62 Å³/atom (300 K, diffraction).", "Measured: volume 10.62 Å³/atom (293 K, diffraction)."], "notes_on_the_results": {"notes": ["DFT reaches this structure both by itself and after a learned potential has taken the relaxation's first steps. No distortion of lower symmetry was looked for, except any that an order of spins or orbitals brings, so the crystal may be unstable against one.", "The crystal's relaxation began in space group P1 with 60 atoms in the primitive cell, and ended within 0.03 Å of the higher symmetry of space group R3c.", "Through its 6 O, Li shares a face with 1 Nb, edges with 3 Nb, and corners with 6 Li (Li–O–Li 123°) and 3 Nb. Through its 6 O, Nb shares a face with 1 Li, edges with 3 Li, and corners with 3 Li and 6 Nb (Nb–O–Nb 139°).", "Another structure of this formula, one from the Materials Project in space group P2_1/c, lies 29 meV per atom above the crystal.", "The relaxed crystal is itself among the listed phases, one from the Materials Project, and the Materials Project or the COD lists a sample in its space group.", "No moments survive from a start with parallel spins.", "The band gap is indirect, from a point near k = (0, 0, 0.43) to a point near k = (0.23, 0.38, 1). The least direct gap lies at Γ. Here k is in the reciprocal axes of the conventional cell."]}, "run_times": {"relaxation_and_ground_state": ["The learned potential PET-MAD, first guess at the structure, which DFT may not use (60 atoms): 33 s on 4 vCPUs (AMD EPYC).", "r²SCAN single point, 3 runs (60 atoms): from 17 s (60 k-points) to 38 s (25 k-points, spin-polarised) on 16 vCPUs (AMD EPYC), summing to 90 s.", "r²SCAN single point, 2 runs (10 atoms): 8 s (108 k-points, spin-polarised) and 11 s (432 k-points) on 4 vCPUs (AMD EPYC).", "r²SCAN relaxation, 2 runs (60 atoms): 49 s (16 k-points, 12 steps) and 88 s (25 k-points, 15 steps) on 16 vCPUs (AMD EPYC).", "r²SCAN relaxation (10 atoms, 108 k-points, 2 steps): 6 s on 4 vCPUs (AMD EPYC).", "r²SCAN single point with band energies, 2 runs (10 atoms, 108 k-points): 8 s (bands at 29 k-points) and 11 s (bands at 66 k-points) on 4 vCPUs (AMD EPYC).", "Together these used 66 vCPU-minutes."]}}